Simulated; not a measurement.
{"formula": "Li3CoH6", "space_group": "C2/m", "property": "relaxed structure and formation energy", "method": {"name": "r²SCAN", "program": "dft", "known_error": "On compounds other than oxides and halides in our tests, it missed measured formation enthalpies by 0.06 eV per atom and volumes by 1.6% on average. Its competing phases and elements may have used any of our builds. Put on one zero, their energies agreed within 0.13 meV per atom in nine of ten, but about one magnetic run in fifty ended in another state."}, "notes": ["A learned potential took the relaxation's first steps, and DFT finished it. No distortion of lower symmetry was looked for, except any that an order of spins or orbitals brings, so the crystal may be unstable against one.", "The hull is built from a list of measured and predicted phases of these elements, in the same method. Most of those were relaxed by a learned potential and then loosely by DFT, which in a few left the potential's cell as it was.", "In our tests the cohesive energies of 22 transition metals missed by 0.4 eV per atom on average, and a compound carries its elements' errors in proportion.", "The formation energy leaves out zero-point energy, which matters with so much hydrogen.", "A label such as Li1 counts that element's sites, in the structure's order.", "The formation energy is relative to bcc Li, ferromagnetic fcc Co (lower in r²SCAN than its usual form) and H₂ molecules.", "The gap in r²SCAN is typically 20 to 30% too narrow, by our tests."], "values": {"formation_energy_eV_per_atom": -0.364, "energy_above_hull_meV_per_atom": 25, "cohesive_energy_eV_per_atom": 2.71, "band_gap_eV": 2.91, "gap_is_direct": true, "least_direct_gap_eV": 2.91, "density_g_per_cm3": 2.01, "volume_Å3_per_atom": 7.08, "magnetic_order": "none", "dimensions_of_bonding": 3, "is_polar": false, "nearest_neighbours_Å": {"Co–H": 1.52, "Li–H": 1.83}, "neighbours": {"Li1": "6 H (4 at 1.83 and 2 at 1.88 Å) [LiH₆ octahedron, angles 86 to 94°]", "Li2": "7 H (5 at 1.98 to 2.10 and 2 at 2.37 Å)", "Co": "6 H at 1.52 Å [CoH₆ octahedron]", "H1": "1 Co at 1.52 Å and 4 Li (1 at 1.88, 1 at 1.98 and 2 at 2.37 Å)", "H2": "1 Co at 1.52 Å and 3 Li (1 at 1.83, 1 at 2.06 and 1 at 2.10 Å)"}, "shortest_distances_of_other_pairs_Å": {"Li–Co": 2.79, "Li–Li": 2.81}, "lowest_mixture_of_other_formulas": [{"formula": "Li2CoH4", "space_group": "I4/mmm", "share_of_atoms": 0.7, "formation_energy_eV_per_atom": -0.338, "structure_is_from": "OQMD"}, {"formula": "LiH", "space_group": "Fm-3m", "share_of_atoms": 0.2, "formation_energy_eV_per_atom": -0.468, "structure_is_from": "the Materials Project"}, {"formula": "H2", "share_of_atoms": 0.1}], "energy_above_that_mixture_meV_per_atom": -34}, "structure": {"cell": {"a": 7.988, "b": 4.626, "c": 4.647, "beta": 124.48}, "sites": [["Li", "2a", 0, 0, 0], ["Li", "4i", 0.2453, 0, 0.7333], ["Co", "2d", 0, 0.5, 0.5], ["H", "4i", 0.279, 0, 0.1895], ["H", "8j", 0.0492, 0.2695, 0.3267]], "relaxed_in": "r²SCAN", "before_relaxation": {"source": "a calculated one from the Alexandria database", "space_group": "C2/m", "cell": {"a": 7.963, "b": 4.61, "c": 4.643, "beta": 124.7}, "sites": [["Li", "2a", 0, 0, 0], ["Li", "4i", 0.246, 0, 0.736], ["Co", "2d", 0, 0.5, 0.5], ["H", "4i", 0.2767, 0, 0.1858], ["H", "8j", 0.0507, 0.2679, 0.3269]]}}, "notes_on_the_results": {"notes": ["Through its 6 H, Li1 shares edges with 6 Li, and corners with 2 Li (Li–H–Li 95°) and 6 Co. Through its 7 H, Li2 shares edges with 7 Li and 3 Co, and corners with 3 Li and 1 Co. Through its 6 H, Co shares edges with 6 Li, and corners with 8 Li.", "The crystal lies 25 meV per atom above another structure of this formula, one from our own calculations in space group P-31c. That structure has a formation energy of −0.389 eV per atom and 7.6 Å³ per atom, and is listed with 20 atoms in its primitive cell. On its own mesh of k-points, that structure's gap is 2.4 eV in r²SCAN.", "The relaxed crystal is itself among the listed phases, one from Alexandria.", "No moments survive from a start with parallel spins.", "The band gap is direct, at the zone-boundary point k = (0.5, 0.5, −0.5). The valence bands are as high at the zone-boundary point k = (1, 0, 0), to within 0.01 eV. Here k is in the reciprocal axes of the conventional cell."]}, "run_times": {"relaxation_and_ground_state": ["The learned potential PET-OMat, first guess at the structure, which DFT may not use (10 atoms): 7 s on 4 vCPUs (Intel Xeon).", "r²SCAN single point, 2 runs (10 atoms): 5 s (8×8×8 k-mesh) and 10 s (5×5×5 k-mesh, spin-polarised) on 4 vCPUs.", "r²SCAN relaxation (10 atoms, 5×5×5 k-mesh, 6 steps): 6 s on 16 vCPUs (AMD EPYC).", "r²SCAN single point with band energies, 3 runs (10 atoms, 5×5×5 k-mesh): from 3 s (bands at 15 k-points) to 10 s (bands at 239 k-points) on 4 vCPUs (Intel Xeon), summing to 21 s.", "Together these used 4.5 vCPU-minutes."]}}